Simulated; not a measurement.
{"title": "A matched pair for the selective deposition of HfO₂: HfCp(OMe)₃, with no inhibitor, on Cu(111) and on SiO₂", "precursor": "HfCp(OMe)₃ [(cyclopentadienyl)trimethoxohafnium]", "series": ["Selective deposition: HfCp(OMe)₃ [(cyclopentadienyl)trimethoxohafnium], with no inhibitor, on two surfaces. The first is each member in turn, and the second is amorphous SiO₂ with 4.1 OH per nm²", "Selective deposition: each precursor, with no inhibitor, on two surfaces. The first is bare Cu(111), and the second is amorphous SiO₂ with 4.1 OH per nm²", "Selective deposition: HfCp(OMe)₃ [(cyclopentadienyl)trimethoxohafnium], with no inhibitor, on two surfaces. The first is bare Cu(111), and the second is each member in turn"], "method": "Plane-wave PAW DFT, on periodic slabs. Learned potentials quenched any glass and proposed the poses and paths, and r²SCAN+rVV10 refined the lowest, so it gives the structures, bond lengths and charges. The other functionals' energies are single points on those structures, with hybrids only where the slab has a gap. A lower pose or path may exist, and only a few sorts of first reaction were searched.", "known_errors": "Such calculations failed our test of whether they predict a measured selectivity. A kinetic rule, which we fixed beforehand, turned their energies into a call of growth on one surface, on the other, or with no selectivity. It was right for 22 of 50 published cases (44%), where always saying “no selectivity” is right for 25. Of the 25 selective cases it got 6 and had 3 backwards, and it called 9 of the other 25 selective. Where all the functionals agreed it was right for 19 of 38. On 24 further cases it got 11, as does that same guess. This tests the slabs, the energies and that rule together, and says nothing of any one energy's accuracy. The simpler comparisons of rates that are given here weren't tested themselves, and neither they nor the methods' agreement should be read as a forecast of whether or where a film grows. Each surface is one small, ideal patch, which is taken to stay as it is. A rate is that of the most reactive site that was found, however scarce, so a face with few such sites can seem as reactive as one with many. Steps, grain boundaries, dirt, later reactions, the precursor's decomposition in the gas and the growth of nuclei are left out, so a ratio of first steps' rates isn't a film's selectivity. This method's transition states missed our check against measurements: r²SCAN+rVV10 put 18 of 19, mostly of small molecules on silicon and metals, lower against the gas than experiments do, and was off by 0.38 eV on average (76% of their mean size, or 3.7 decades in a rate at 250 °C), and rev-vdW-DF2 by 0.30 eV (59%). A second check judged r²SCAN+rVV10's mean errors by pass marks that we fixed beforehand. Its measurements are mostly of small molecules, and its desorptions mostly of weakly bound ones, near 200 K. The 55 free-energy barriers to desorption from metals were 22% off, mostly too high, which passes, but is no better than guessing one value for all (rev-vdW-DF2 was 30% off, mostly too low, and misses). Without Au and Ag r²SCAN+rVV10's error is 32%, which would miss. The 31 on bare oxides and graphite were 18% off, which passes (rev-vdW-DF2 was 29% off, and misses). The 20 prefactors of desorption were 1.5 decades off, mostly too high, which only just passes, but is no better than guessing one value for all. The 16 free-energy barriers to a first reaction on metals were 26% off, mostly too low, which misses (rev-vdW-DF2 was 26% off, mostly too low, and misses). The 14 free-energy barriers to a layer's decomposition on metals were 51% off, mostly too high, which misses, and is no better than guessing one value for all (rev-vdW-DF2 was 50% off, and misses). The worst was four times too high, in a perfect layer that left its fragments no free site, and 3 more layers gave no value. The 10 chances that a precursor reacts at a collision were 4.2 decades off, too high in 8, which misses, and is no better than guessing one value for all (rev-vdW-DF2 was 4.0 decades off, too high in 8, and misses). About half of those references are our estimates from the dose that saturates a face, whereas the calculation is for its best site. The 12 chances that H₂ or CH₄ reacts at a collision with a metal were 1.6 decades off, too high in 12, which passes (rev-vdW-DF2 was 1.0 decades off, too high in 10, and passes). The 43 full layers' densities were 27% off, which misses. On metals the outcome was right for 42 of 43 molecules that react on heating, and 18 of 27 that leave whole, which misses. Another 5 of its slowest cases hadn't ended. No rate was checked for a precursor of Mo, Ru or Hf, on a native oxide, or for any precursor on a layer. The SiO₂ slab isn't in its lowest form. The values here count from the slab as it was prepared, unless they say otherwise.", "definitions": "Energies are electronic ones, in eV, with no zero-point term. A binding energy, a top and a reaction energy count from the surface and the molecule apart, and are negative where they lie lower. A reaction's top is its highest saddle, or what stands in for one, and its products may lie higher still. Its barrier is that top above the whole molecule's bound state, as it's given. No barrier was searched between that state and the gas or a path's start, so the desorption barrier is taken as the binding's size. A reaction's values are those of the site where its path was followed, and its product may lie lower at another. A table of the fastest reaction's rates takes each method's own fastest at each temperature. A star marks what is bound to the surface, and ·H a molecule or ligand that has taken up a hydrogen.", "rates": {"about": "Rates are by transition-state theory, from each named method's energies on r²SCAN+rVV10's structures, with a value for each temperature. The spread is the range of the methods' logarithms. rev-vdW-DF2 and optB88-vdW are close kin, so their agreement shows little. Gases are ideal, with their translation, rigid rotation, symmetry number and spin. Calculated vibrations are r²SCAN+rVV10's harmonic ones, of the whole molecule and of the surface's light atoms that it engages. A small imaginary one counts as real, and any under 50 cm⁻¹ is raised to that. Estimated vibrations come from a rule of ours, which turns a gas's rigid motions into soft vibrations and is fitted to calculated ones, so their prefactors are only typical ones. On 919 calculated states, most of them outside that fit, it misses the free energy's thermal part by 12% on average (about 13-fold in a rate at 280 °C), and by far more with bulky ligands, so it's shifted to match a like calculated state where there is one. Every site is taken to cover 0.2 nm², to match the calculated one, to ignore its neighbours and to trap each molecule that strikes it while it's empty. Desorption follows from that by detailed balance. “At once” marks a constant over kT/h, about 10¹³ s⁻¹, where this theory fails and no spread is given. A reaction's rate is how fast an unreacted site is converted for good, if that were its only reaction. A product can fall back until its by-product leaves, or until a further step uses it up, which is assumed to take a second. Only the time that a site spends unreacted is counted, so a rate can exceed that step's. An H atom that splits off an arriving molecule on a metal is assumed not to return. The rate includes the wait for a molecule, so it can't exceed the collisions, and methods that all reach that limit may still differ on the barrier. Tunnelling, other conformers and a weakly bound molecule's free gliding are left out, so the spread isn't the whole error. These are single steps on an ideal face, and not rates of growth.", "celsius": [150, 250, 350], "pressures_Pa": {"precursor": 10}}, "surfaces": {"Cu(111)": {"is": "bare Cu(111)", "work_function_eV": {"r²SCAN+rVV10": 4.93}}, "SiO₂": {"is": "amorphous SiO₂ with 4.1 OH per nm²", "note": "This is one patch of 1.5 nm² of one glass, whose sites differ from each other and from other patches'. It has strained small rings, and hollows about 5 Å deep.", "slab's_band_edges_from_the_vacuum_eV": {"r²SCAN+rVV10": {"highest_filled": -8.15, "lowest_empty": -1.93}, "HSE06-D3(BJ)": {"highest_filled": -9.09, "lowest_empty": -1.75}}}}, "precursor_on_the_clean_surfaces": {"Cu(111)": {"cell": "0.88 nm², 64 atoms before the gas, 4×4 k-points and 540 eV", "whole_molecule": {"held_by": "2 bonds between its Hf and the face's Cu and 2 bonds between its O and the face's Cu", "shortest_distances_Å": {"its Hf to the face's Cu": 2.89, "its O to the face's Cu": 2.01}, "its_most_stretched_bond": "Hf–O, by 8%", "bader_charge_of_the_bound_molecule_e": -0.11, "binding_energy_eV": {"r²SCAN+rVV10": -1.34, "rev-vdW-DF2": -0.82, "optB88-vdW": -1.05, "spread": "0.52 eV (39%)"}, "vibrations": "calculated", "desorption": {"log10_prefactor_per_second_at_250_C": 20.2, "log10_rate_constant_per_second": {"r²SCAN+rVV10": [5.1, 8.0, 10.0], "rev-vdW-DF2": [11.3, 13.0, "at once"], "optB88-vdW": [8.6, 10.8, 12.3], "spread": [6.2, 5.0, null]}}}, "fastest_reaction_by_r²SCAN+rVV10_at_250_C": {"equation": "HfCp(OMe)₃ → Hf(OMe)₃* + C₅H₅*", "doubts": ["Some of these results are doubtful; see the notes after them."], "sort": "scission of its Hf–C₅H₅ bond", "lengths_at_its_top_Å": {"Hf–C, parting": 3.68}, "bader_charge_of_the_gas's_atoms_at_its_end_e": 0.06, "barrier_eV": {"r²SCAN+rVV10": 0.76, "rev-vdW-DF2": 0.79, "optB88-vdW": 0.84, "spread": "0.08 eV (11%)"}, "top_eV": {"r²SCAN+rVV10": -0.57, "rev-vdW-DF2": -0.03, "optB88-vdW": -0.21, "spread": "0.54 eV (95%)"}, "reaction_energy_eV": {"r²SCAN+rVV10": -1.65, "rev-vdW-DF2": -1.14, "optB88-vdW": -1.29, "spread": "0.51 eV (31%)"}, "vibrations": "calculated", "log10_prefactor_per_second_at_250_C": 12.6, "notes_on_the_results": {"doubts": ["On its path the molecule comes near its periodic image, so the values include that contact."]}}, "log10_rate_of_the_fastest_reaction_per_site_per_second": {"r²SCAN+rVV10": [3.0, 1.6, -0.4], "rev-vdW-DF2": [-3.5, -3.6, -4.5], "optB88-vdW": [-1.3, -1.9, -3.3], "spread": [6.5, 5.2, 4.1]}, "other_reactions": [{"equation": "HfCp(OMe)₃ → Hf(C₅H₅)(OMe)₂* + OMe*", "doubts": ["Some of these results are doubtful; see the notes after them."], "r²SCAN+rVV10": {"top_eV": -0.75, "reaction_energy_eV": -1.08}, "notes_on_the_results": {"doubts": ["At 250 °C its product mostly falls back.", "On its path the molecule comes near its periodic image, so the values include that contact.", "Its reaction energy is that of a lower form of the product, to which no way was calculated."]}}, {"equation": "HfCp(OMe)₃ → C₈H₁₃HfO₃* + H*, by C–H scission", "doubts": ["Some of these results are doubtful; see the notes after them."], "r²SCAN+rVV10": {"top_eV": -0.17, "reaction_energy_eV": -1.22}, "notes_on_the_results": {"doubts": ["On its path the molecule comes near its periodic image, so the values include that contact.", "Its reaction energy is that of a lower form of the product, to which no way was calculated."]}}]}, "SiO₂": {"cell": "1.45 nm², 101 atoms before the gas, 1×1 k-points and 540 eV", "whole_molecule": {"held_by": "2 hydrogen bonds between its O and the face's H", "shortest_distances_Å": {"its O to the face's H": 1.59}, "its_most_stretched_bond": "Hf–O, by 3%", "bader_charge_of_the_bound_molecule_e": 0.09, "binding_energy_eV": {"r²SCAN+rVV10": -1.45, "rev-vdW-DF2": -1.36, "optB88-vdW": -1.67, "HSE06-D3(BJ)": -1.58, "ωB97M-V": -1.44, "spread": "0.31 eV (21%)"}, "vibrations": "calculated", "desorption": {"log10_prefactor_per_second_at_250_C": 22.1, "log10_rate_constant_per_second": {"r²SCAN+rVV10": [6.0, 9.1, 11.1], "rev-vdW-DF2": [7.1, 10.0, 11.9], "optB88-vdW": [3.4, 7.0, 9.4], "HSE06-D3(BJ)": [4.4, 7.8, 10.1], "ωB97M-V": [6.1, 9.2, 11.2], "spread": [3.7, 3.0, 2.5]}}}, "fastest_reaction_by_r²SCAN+rVV10_at_250_C": {"equation": "O–H* + HfCp(OMe)₃ → O–Hf(C₅H₅)(OMe)₂* + MeOH", "sort": "exchange of its OMe with the face's O–H", "lengths_at_its_top_Å": {"O–H, parting": 1.1, "H–O, forming": 1.33, "Hf–O, forming": 2.29}, "barrier_eV": {"r²SCAN+rVV10": 0.31, "rev-vdW-DF2": 0.36, "optB88-vdW": 0.4, "HSE06-D3(BJ)": 0.41, "ωB97M-V": 0.37, "spread": "0.10 eV (32%)"}, "top_eV": {"r²SCAN+rVV10": -1.14, "rev-vdW-DF2": -1.0, "optB88-vdW": -1.27, "HSE06-D3(BJ)": -1.17, "ωB97M-V": -1.08, "spread": "0.27 eV (24%)"}, "reaction_energy_with_the_by_product_in_the_gas_eV": {"r²SCAN+rVV10": -1.13, "rev-vdW-DF2": -1.07, "optB88-vdW": -1.27, "HSE06-D3(BJ)": -1.31, "ωB97M-V": -1.18, "spread": "0.24 eV (21%)"}, "desorption_barrier_of_the_by_product_eV": {"r²SCAN+rVV10": 0.64, "rev-vdW-DF2": 0.51, "optB88-vdW": 0.62, "HSE06-D3(BJ)": 0.51, "ωB97M-V": 0.64, "spread": "0.13 eV (20%)"}, "vibrations": "calculated", "log10_prefactor_per_second_at_250_C": 12.6}, "log10_rate_of_the_fastest_reaction_per_site_per_second": {"r²SCAN+rVV10": [4.1, 4.1, 3.5], "rev-vdW-DF2": [4.1, 3.8, 2.5], "optB88-vdW": [4.1, 4.1, 4.0], "HSE06-D3(BJ)": [4.1, 4.1, 3.7], "ωB97M-V": [4.1, 4.0, 3.1], "spread": [0.0, 0.3, 1.5]}, "other_reactions": [{"equation": "O–H* + HfCp(OMe)₃ → O–Hf(OMe)₃* + CpH", "r²SCAN+rVV10": {"top_eV": -0.41, "reaction_energy_with_the_by_product_in_the_gas_eV": -0.88}}]}}, "comparison": {"about": "These are calculated steps on ideal slabs, and no forecast of whether or where a film grows, even where the methods agree. A rule that we built on such steps called 22 of 50 published cases of selective deposition rightly (44%), where always saying “no selectivity” gets 25. What follows comes from the same states as the rates above. The precursor's uptake is how often an empty site gains it for at least a second. Where the bound molecule stays that long, every collision is assumed to count, less any that a calculated saddle before that state turns back. Otherwise it's the collisions times the chance of its likeliest reaction that leaves its central atom there. It has a range where a product can fall back or carry that atom off, or where the whole molecule, if it ignored its neighbours, would fill most sites but leaves within a second, as the further step that uses that state up takes a second or no time. Where r²SCAN+rVV10 has a by-product leave within that second, its calculated exit is the further step, and gives no range.", "log10_of_the_precursor's_uptake_on_Cu(111)_over_that_on_SiO₂": {"r²SCAN+rVV10": [-1.2, "-2.5 to -1.3", "-3.9 to -1.8"], "rev-vdW-DF2": [-7.6, -7.4, "-7.0 to -5.5"], "optB88-vdW": ["-5.4 to -4.4", -6.0, "-7.3 to -5.4"], "spread": [6.4, 6.1, 3.7]}, "at_250_C": "By r²SCAN+rVV10, on Cu(111) the precursor is taken up by reacting (HfCp(OMe)₃ → Hf(OMe)₃* + C₅H₅*), at about 10^2 s⁻¹, or at about 10^3 s⁻¹ if the product of another path (HfCp(OMe)₃ → Hf(C₅H₅)(OMe)₂* + OMe*), which can fall back, is used up at once. On SiO₂ the precursor is taken up by reacting (O–H* + HfCp(OMe)₃ → O–Hf(C₅H₅)(OMe)₂* + MeOH), at about 10^4 s⁻¹. Its calculated uptake is at least tenfold faster on SiO₂ by all 3 methods. It's over 1 s⁻¹ on both by r²SCAN+rVV10."}, "run_times": {"about": "Measured hours of all the calculations that this pair draws on, most of which other records share. A card is a GPU.", "programs": ["dft", "dft", "PET-MAD-S 1.6.0", "dft-python", "simple-dftd3 1.7"], "r²SCAN+rVV10": {"core_hours": 1464.35, "card_hours": 0.21}, "rev-vdW-DF2": {"core_hours": 72.89}, "optB88-vdW": {"core_hours": 59.89}, "HSE06-D3(BJ)": {"core_hours": 0.19, "card_hours": 0.06}, "ωB97M-V": {"core_hours": 0.8, "card_hours": 0.14}, "searches, and other runs": {"core_hours": 255.44, "card_hours": 0.08}}}